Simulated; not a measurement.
{"material": "A free film of polar orthorhombic (Pca2₁) HfO2 with (010) faces, 4 layers of cations thick, at its crystal's own lattice, with 2 × (H2O taken up) on each face of the cell", "series": ["A free film of polar orthorhombic (Pca2₁) HfO2 with (010) faces, 4 layers of cations thick, at its crystal's own lattice, with both faces ended alike. What changes is the ending.", "A free film of polar orthorhombic (Pca2₁) HfO2 with (010) faces, at its crystal's own lattice, with 2 × (H2O taken up) on each face of the cell. What changes is the thickness.", "A free film of HfO2 with faces that come from the fluorite cube's {100}, 4 layers of cations thick, at its crystal's own lattice, with 2 × (H2O taken up) on each face of the cell. What changes is the phase and its face.", "A free film of a compound in the phase polar orthorhombic (Pca2₁) with (010) faces, 4 layers of cations thick, at its crystal's own lattice, with 2 × (H2O taken up) on each face of the cell. What changes is the compound."], "method": "Plane-wave PAW DFT in VASP 6.6.1, with static nuclei and a 600 eV cutoff, on a neutral periodic film of Hf8O20H8 with 14 Å of vacuum and a dipole correction. It was cut from the crystal's r²SCAN+rVV10 structure (indexed on a cell of 5.225, 5.015 and 5.038 Å at 90.0°, 90.0° and 90.0°), with a face of 5.038 × 5.225 Å at 90.0°. Energies are on a 2×2 k-mesh that is shifted off Γ. Levels are on a 2×2 one with Γ, which can miss a band's edge, and so are HSE06's energies, as differences from r²SCAN+rVV10's. One-shot HSE06 is HSE06's energy and levels on r²SCAN+rVV10's orbitals, without self-consistency. There is no vibrational energy, substrate or electrode. The learned potential PET-MAD, with an electrostatic term of ours, relaxed 740 arrangements of a face on 2 cuts of the crystal, with the inside held, and then 64 whole films. It also relaxed 8 starts made from the forms that like films take at another thickness or strain, in a smaller cell or in a like compound. With steps from PET-MAD, r²SCAN+rVV10 relaxed 7 structures, and this is the lowest that keeps the phase. The others ended +0.07, +0.11, +0.12, +0.14, +0.19 and +0.22 eV from it. No larger cell was searched, and no other phase unless this film or a like one fell into it. Every atom was free, with no symmetry. The other functionals' values are single points on that structure and on its crystal's. By our own marks, a film keeps its phase if at most a twentieth of its middle layers' bonds break, as few are new, and as vectors they lie within 0.35 Å of the crystal's on average. A bond that moves by over 1.2 Å counts as broken.", "known_errors": ["r²SCAN+rVV10's adsorption energies of water, with no vibrations, against 10 heats measured on oxides' powders: 39% off on average (our mark is 25%), and 10 are too large in size; the changes between them are 59% off (mark 50%), and 26 of 33 go the right way. This missed our marks.", "r²SCAN+rVV10's adsorption energies of water and ammonia, with no vibrations, against 6 from thermal desorption off single faces of TiO2 and MgO: 24% off on average (our mark is 25%), and 5 are too large in size; the changes between them are 40% off (mark 50%), and 6 of 6 go the right way. This met our marks.", "r²SCAN+rVV10's surface energies with water, against 7 measured on powders: 62% off on average (our mark is 25%), and 0 are too large in size; the changes between them are 92% off (mark 50%), and 13 of 17 go the right way. This missed our marks.", "The crystals' ionisation energies in HSE06, one-shot or self-consistent, against 9 from photoemission on oxides and GaN: 7% off on average (our mark is 10%), and 3 are too large in size; the changes between them are 71% off (mark 50%), and 24 of 27 go the right way. This missed our marks.", "A search with twice the effort, from another seed, found a lower form, by over 0.02 J/m², in 3 of 34 films with an ending or moved ions that keep their phase. The largest gain was 0.09 J/m², or 8% of their mean surface energy.", "The records give the forms so found, but a film with no such start may have missed as much.", "With hydrogen on the faces, the levels depend on which of several nearly tied arrangements is lowest. In 33 of our first 94 watered films with several forms, those within 0.1 eV of each other differed by over 0.5 eV in the vacuum's step, and by up to 1.9 eV, or 30% of an ionisation energy.", "In PBEsol, Quantum ESPRESSO's energies for each area differ from VASP's by 1.1% on average, in 82 of our bare films.", "On average over the 348 of our bare HfO2 films that had both, one-shot HSE06 differs from self-consistent HSE06 by 0.3% in the energy for each area, +0.05 eV (+0.6%) in the ionisation energy and +0.13 eV (+2.5%) in the gap.", "Another code, our DFT code, with its own PAW files, puts the polar, antipolar and tetragonal crystals' r²SCAN+rVV10 energies over the monoclinic's within 2.1 meV per cation of VASP's, and within 3.5%."], "doubts": ["Some of these results are doubtful; see the notes after them."], "thickness_at_the_crystal's_density_nm": 1.0, "r²SCAN+rVV10_phase": "Of the 44 bonds that its middle has as cut, it has broken 0, and it has made 0 new. As vectors they lie 0.08 Å from the crystal's. The coordination there is 6.9. So it keeps its phase.", "energies": {"about": "The film's energy over that of its crystal and the gases, for the area of its two faces, so it's their mean. The cell takes up 4 H2O, as free molecules at 0 K.", "surface_energy_J_per_m2": {"r²SCAN+rVV10": -0.142, "r²SCAN": -0.185, "PBEsol": -0.2, "LDA": -0.498, "one-shot HSE06": -0.07, "HSE06": -0.075}, "the_compound's_usual_phase": "monoclinic (P2₁/c)", "the_film's_energy_over_that_phase's_crystal_and_the_gases_meV_per_cation": {"r²SCAN+rVV10": -13.6, "r²SCAN": -14.5, "PBEsol": -22.2, "LDA": -156.0, "one-shot HSE06": 43.1, "HSE06": 41.5}, "its_own_crystal's_part_of_that_meV_per_cation": {"r²SCAN+rVV10": 44.8, "r²SCAN": 61.7, "PBEsol": 60.0, "LDA": 48.6, "one-shot HSE06": 71.9, "HSE06": 72.4}, "coverage": "7.60 × (H2O taken up) per nm²", "energy_of_the_change_from_the_bare_film_eV": {"for": "each (H2O taken up)", "r²SCAN+rVV10": -2.017, "r²SCAN": -1.849, "PBEsol": -1.726, "LDA": -2.148, "one-shot HSE06": -1.633, "HSE06": -1.632, "methods_agree_on_the_sign": "yes"}}, "r²SCAN+rVV10_stress": {"about": "The film's stress beyond its crystal's, as the mean of its two faces. It's positive where a face would shrink, and x is along the cell's first axis.", "surface_stress_N_per_m": {"xx": -1.42, "yy": -1.76, "xy": 0.0}}, "r²SCAN+rVV10_polarisation": {"cations'_mean_shift_against_the_anions_along_x_y_and_the_normal_A": {"in_the_crystal": [-0.287, 0.0, 0.0], "in_the_film's_middle": [-0.299, 0.0, 0.0]}, "about_that_shift": "The film's is the crystal's, plus the mean change in each middle cation's offset from the centre of the 8 anions that are its nearest in the unstrained crystal.", "that_shift_in_the_middle_along_the_crystal's_as_percent_of_it": 104}, "levels_eV": {"the_top's_vacuum_over_the_bottom's": {"r²SCAN+rVV10": 0.0, "r²SCAN": 0.0, "PBEsol": 0.0, "LDA": 0.0, "HSE06": 0.0}, "about_the_edges": "Against the vacuum beside each face. The film's own edges are its last filled and first empty levels, wherever in the film they lie. The crystal's edges are those of the bulk, placed by the mean potential at the middle layers' cations, so they leave out surface states and confinement.", "the_film's_own_edges": {"r²SCAN+rVV10": {"top": {"ionisation_energy": 7.27, "electron_affinity": 2.21}, "bottom": {"ionisation_energy": 7.27, "electron_affinity": 2.21}, "gap": 5.06}, "one-shot HSE06": {"top": {"ionisation_energy": 8.12, "electron_affinity": 1.7}, "bottom": {"ionisation_energy": 8.12, "electron_affinity": 1.71}, "gap": 6.41}, "HSE06": {"top": {"ionisation_energy": 8.1, "electron_affinity": 1.83}, "bottom": {"ionisation_energy": 8.1, "electron_affinity": 1.83}, "gap": 6.27}}, "the_crystal's_edges": {"r²SCAN+rVV10": {"top": {"ionisation_energy": 7.26, "electron_affinity": 2.25}, "bottom": {"ionisation_energy": 7.26, "electron_affinity": 2.25}, "gap": 5.01}, "one-shot HSE06": {"top": {"ionisation_energy": 8.01, "electron_affinity": 1.74}, "bottom": {"ionisation_energy": 8.01, "electron_affinity": 1.74}, "gap": 6.27}, "HSE06": {"top": {"ionisation_energy": 8.05, "electron_affinity": 1.87}, "bottom": {"ionisation_energy": 8.05, "electron_affinity": 1.87}, "gap": 6.18}}, "change_in_the_crystal's_ionisation_energy_from_the_bare_film_as_the_faces'_mean": {"r²SCAN+rVV10": -0.59, "one-shot HSE06": -0.59, "HSE06": -0.55, "methods_agree_on_the_sign": "yes"}}, "r²SCAN+rVV10_structure": {"about": "Coordinations are Hoppe's effective ones, with their weighted bond lengths. An anion's charge is Bader's, with its hydrogens'. A face's anions are those down to 1.2 Å under its outer layer of cations.", "space_group_within_0.05_A": "Pca2_1", "its_cut_leaves_two_like_faces": true, "the_crystal": {"coordination": 6.8, "bond_A": 2.131, "bader_charge_e": 2.66, "anions": ["4 O on 3 cations at 2.10 Å, -1.32 e", "4 O on 4 cations at 2.17 Å, -1.34 e"]}, "layers_of_cations_from_the_top": {"coordination": [6.8, 6.9, 6.9, 6.8], "bond_A": [2.119, 2.133, 2.133, 2.119], "bader_charge_e": [2.66, 2.66, 2.66, 2.66]}, "spacings_between_them_A": [2.298, 2.683, 2.298], "their_changes_from_the_crystal's_percent": [-1.3, -0.1, -1.3], "each_face's_anions_and_any_foreign_ones_inside": {"top": ["2 O on 4 cations at 2.16 Å, -1.33 e", "2 OH on 1 cation at 1.99 Å, -0.66 e", "2 OH on 2 cations at 2.14 Å, -0.67 e"], "bottom": ["2 O on 4 cations at 2.16 Å, -1.33 e", "2 OH on 1 cation at 1.99 Å, -0.66 e", "2 OH on 2 cations at 2.14 Å, -0.67 e"]}, "cell_A": [[5.038, 0.0, 0.0], [0.0, 5.225, 0.0], [0.0, 0.0, 25.4]], "fractional_positions": {"H": "0.4545 0.3055 0.7243; 0.9543 0.1948 0.7243; 0.8206 0.5848 0.7138; 0.3200 0.9164 0.7137; 0.3202 0.4161 0.2863; 0.8207 0.0849 0.2862; 0.9543 0.6948 0.2757; 0.4545 0.8055 0.2757", "O": "0.2825 0.3772 0.7147; 0.7824 0.1229 0.7147; 0.8489 0.6207 0.6771; 0.3489 0.8795 0.6770; 0.9904 0.2361 0.6070; 0.4904 0.2642 0.6070; 0.4854 0.7423 0.5894; 0.9854 0.7579 0.5894; 0.6160 0.1257 0.5159; 0.1160 0.3745 0.5159; 0.1160 0.8744 0.4841; 0.6160 0.6257 0.4841; 0.4854 0.2423 0.4106; 0.9854 0.2579 0.4106; 0.4904 0.7641 0.3929; 0.9904 0.7360 0.3929; 0.3489 0.3795 0.3229; 0.8489 0.1207 0.3229; 0.2825 0.8771 0.2853; 0.7825 0.6228 0.2853", "Hf": "0.2324 0.5276 0.6433; 0.7324 0.9726 0.6433; 0.2425 0.0319 0.5528; 0.7425 0.4683 0.5528; 0.7425 0.9683 0.4472; 0.2425 0.5319 0.4472; 0.7324 0.4726 0.3567; 0.2325 0.0275 0.3567"}}, "notes_on_the_results": {"doubts": ["The bare film that its change counts from is only metastable, 0.41 J/m² over one that has left the phase, in r²SCAN+rVV10."]}, "run_times": ["a crystal's r²SCAN+rVV10 relaxation in VASP, with steps from PET-MAD (12 atoms): 430 s on 8 vCPUs (AMD EPYC).", "a search of the faces with the learned potential PET-MAD, 7 runs (24 to 36 atoms): 149 to 336 s each on 16 vCPUs (AMD EPYC, Intel Xeon).", "a film's r²SCAN+rVV10 relaxation in VASP, with steps from PET-MAD, 12 runs (24 to 36 atoms): 194 to 609 s each on 16 vCPUs (AMD EPYC, Intel Xeon).", "relaxations with the learned potential PET-MAD, 11 runs (24 to 36 atoms): 14 to 51 s each on 8 vCPUs (AMD EPYC, Intel Xeon).", "a film's single points in VASP, in r²SCAN+rVV10, r²SCAN, PBEsol and the LDA, with Bader's charges by critic2, 2 runs (24 to 36 atoms): 271 to 322 s each on 16 vCPUs (AMD EPYC).", "a film's one-shot HSE06 single point in VASP, after one in r²SCAN+rVV10, 2 runs (24 to 36 atoms): 139 to 289 s each on 16 vCPUs (AMD EPYC).", "a film's HSE06 single point in VASP, after one in r²SCAN+rVV10, 2 runs (24 to 36 atoms): 750 to 1,932 s each on 16 vCPUs (AMD EPYC).", "a crystal's single points in VASP, in r²SCAN+rVV10, r²SCAN, PBEsol and the LDA, with Bader's charges by critic2, 2 runs (12 atoms): 212 to 257 s each on 8 vCPUs (AMD EPYC).", "a crystal's one-shot HSE06 single point in VASP, after one in r²SCAN+rVV10, 3 runs (12 atoms): 124 to 157 s each on 8 vCPUs (AMD EPYC).", "a crystal's HSE06 single point in VASP, after one in r²SCAN+rVV10 (12 atoms): 361 s on 16 vCPUs (AMD EPYC).", "a crystal's HSE06 single point in VASP, after one in r²SCAN+rVV10, 2 runs (12 atoms): 583 to 599 s each on 32 vCPUs (AMD EPYC).", "a crystal's r²SCAN+rVV10 relaxation in VASP, with steps from PET-MAD (12 atoms): 473 s on 16 vCPUs (AMD EPYC).", "a crystal's single points in VASP, in r²SCAN+rVV10, r²SCAN, PBEsol and the LDA, with Bader's charges by critic2 (12 atoms): 176 s on 16 vCPUs (AMD EPYC).", "a molecule's r²SCAN+rVV10 relaxation in VASP, and its single points in the other functionals (3 atoms): 457 s on 16 vCPUs (AMD EPYC)."]}